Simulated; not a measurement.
{"formula": "AgInS2", "space_group": "Pna2_1", "property": "point defect", "of": {"defect": "Ni on In's site"}, "method": {"name": "DD-RSH-CAM supercell at one k-point, with the atoms held where r²SCAN left them after a search in PBEsol, and corrected for its size", "program": "VASP 6.6.1, with our DFT code for the band gap and the permittivities, and pydefect 0.10.1 for the correction", "known_error": "Only four levels of V to Ni in semiconductors were checked, which were 0.5 eV from measured ones on average and up to 1.2."}, "notes": ["Charges from +3 to −3 were calculated, in a supercell of 48 atoms whose images lie 9.8 Å apart. There, at one mean-value k-point, away from Γ, VASP relaxed 32 defect structures with PBEsol, and then, with r²SCAN, the best at each charge that the defect held. A relaxation stops, often at its first step in the second functional, once it is predicted to gain under 4 meV more in the first or 8 meV in the second, and that gain is counted. One that runs out of steps may have up to 50 meV left. The size correction (after Kumagai and Oba) uses a static permittivity of 9.1 to 9.7 by axis.", "Where Ni has a partly filled d or f shell, its levels are less sure, since its structures and spins are r²SCAN's, and a hybrid too can misplace such a shell.", "Only the nearest neighbours are listed, so longer bonds may be left out.", "The remaining notes are on the crystal's structure and ground state.", "r²SCAN puts Cu's and Ag's filled d levels too high, so such a compound's gap is typically 0.6 to 1.1 eV too narrow, and can close."], "caution": "Some of these results are doubtful; see the notes after them.", "values": {"host_band_gap_eV": 2.11, "stable_charges": [0, -1], "transition_levels": [{"charges": "0/-1", "above_valence_band_eV": 0.26, "below_conduction_band_eV": 1.86}]}, "structure": {"cell": {"a": 7.049, "b": 8.297, "c": 6.744}, "sites": [["Ag", "4a", 0.0883, 0.124, 0], ["In", "4a", 0.0771, 0.6258, -0.0046], ["S", "4a", 0.0719, 0.6217, 0.3637], ["S", "4a", 0.0892, 0.1285, 0.3786]], "relaxed_in": "r²SCAN", "starting_structure": "a measured one from the Crystallography Open Database"}, "ground_state": {"method": "r²SCAN", "program": "our DFT code", "energy_above_hull_meV_per_atom": 0, "magnetic_order": "none"}, "notes_on_the_results": {"notes": ["VASP then ran DD-RSH-CAM on five of the defect's structures and on the perfect cell, with the atoms held. Those are the states that were stable in r²SCAN or might become so, and the hybrid hasn't tested any other charge. The valence-band top is the perfect cell's highest level, moved by r²SCAN's step from its k-point to the true top, and the gap of 2.1 eV is DD-RSH-CAM's by our DFT code. DD-RSH-CAM's share of exact exchange falls from 100% at short range to 16% at long range, which is the inverse of the crystal's electronic permittivity, and is half way between at 0.4 Å.", "As the Fermi level rises through the gap, the defect's charge goes from 0 to −1. (0/−1) lies 0.26 eV above the valence-band top and 1.86 eV below the conduction-band bottom. No positive state was found to be stable in the gap (though the crossing (+1/0) lies only 0.12 eV inside the valence band).", "Counting from the valence-band top, the study from r²SCAN's energies, in HSE06's gap of 1.6 eV, has (+1/0) at 0.24 eV; (0/−1) at 0.95 eV. That puts (+1/0) 1.37 eV and (0/−1) 0.66 eV below HSE06's conduction-band bottom. Not all of that study's levels are settled.", "At a charge of −1, with two unpaired electrons and 96% of the atoms' spin on one Ni, it has 4 S at 2.28 to 2.30 Å, where In had 4 S at 2.48 Å. At a charge of 0, with three unpaired electrons and 69% of the atoms' spin on one Ni, it has 4 S at 2.24 Å, where In had 4 S at 2.48 Å.", "At a charge of +1, DD-RSH-CAM leaves a force of 1.8 eV/Å, net of any in the perfect cell, on an atom of a localised state that misses being stable by 0.12 eV, so that state might gain up to some tenths of an eV by relaxing.", "Another form of this crystal is 1 meV per atom lower, so this one may be unstable to a distortion that this supercell can't hold."]}, "run_times": {"this_property": ["Our DFT code, r²SCAN DFPT permittivity and Born charges with their ground state (16 atoms, 72 k-points, 294-point k-mesh for the density and further k-points of its own for the field's response): 2.6 min on 16 vCPUs (AMD EPYC).", "Our DFT code, RPA@r²SCAN dielectric matrix at one q-point with its ground state (16 atoms, 2 k-points, 1,645 empty bands, 150 eV screening cutoff): 31 s on 16 vCPUs (AMD EPYC).", "Our DFT code, DD-RSH-CAM single point (16 atoms, 54 k-points): 4.2 min on 16 vCPUs (AMD EPYC).", "Our DFT code, r²SCAN single point (16 atoms, 36 k-points): 14 s on 4 vCPUs (AMD EPYC).", "Our DFT code, HSE06 single point (16 atoms, 54 k-points): 3.7 min on 16 vCPUs (AMD EPYC).", "Our DFT code, r²SCAN single point with band energies (16 atoms, 54 k-points, bands at 4 k-points): 22 s on 4 vCPUs (AMD EPYC).", "Our DFT code, r²SCAN DFPT Γ-point phonons, permittivity and Born charges with their ground state (16 atoms, 72 k-points, 294-point k-mesh for the density and further k-points of its own for the field's response): 3.9 min on 16 vCPUs (AMD EPYC).", "pydefect, finite-size charge corrections, 38 runs: 1 to 3 s each on 4 vCPUs, summing to 82 s.", "Its runs, timed or not, include those on the perfect crystal, and the semilocal search for the defect's structures."]}}